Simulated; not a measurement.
{"formula": "Sr3Sc4O9", "space_group": "R3", "property": "surface energy and band edges", "of": {"face": "(1 0 -1 1)", "terminations": ["O, with O at 0.08 Å and Sr at 0.20 Å beneath it as cut", "2 O, with Sr at 0.14 Å beneath it as cut"]}, "method": {"name": "r²SCAN on a slab", "program": "dft"}, "notes": ["Those differ slightly, which adds to the error of any difference between the runs, and can by itself fail a check.", "The slab's two sides differ, so its energy and stress are their means, and any pair of numbers is in the order of the terminations.", "The slab is bare and stoichiometric. A learned potential (PET-OMat) chose its cut.", "The remaining notes are on the crystal's structure and ground state.", "The gap in r²SCAN is typically 20 to 30% too narrow, by our tests."], "caution": "Some of these results are doubtful; see the notes after them.", "values": {"mean_surface_energy_J_per_m2": null, "ionisation_energy_eV": null, "electron_affinity_eV": null}, "structure": {"cell": {"a": 5.671, "c": 23.6}, "sites": [["Sr", "3a", 0, 0, 0], ["Sr", "3a", 0, 0, 0.1686], ["Sr", "3a", 0, 0, 0.5774], ["Sc", "3a", 0, 0, 0.3029], ["Sc", "3a", 0, 0, 0.4276], ["Sc", "3a", 0, 0, 0.7415], ["Sc", "3a", 0, 0, 0.8669], ["O", "9b", 0.0127, 0.5733, 0.0294], ["O", "9b", 0.1068, 0.3347, 0.9182], ["O", "9b", 0.1151, 0.7735, 0.4763]], "relaxed_in": "r²SCAN", "starting_structure": "a calculated one from the Alexandria database", "slab": {"atoms": 80, "thickness_A": 24.0, "surface_cell": {"a": 5.67, "b": 8.52, "gamma": 109.4}}}, "ground_state": {"method": "r²SCAN", "program": "dft", "energy_above_hull_meV_per_atom": 39, "magnetic_order": "none"}, "notes_on_the_results": {"notes": ["As cut, the slab has an electric field inside, from a polar cut or from charge that passes between its sides, and it wasn't relaxed. Another termination of this face needn't have one. Such a field tilts a slab's levels, and makes its energy depend on its thickness. So its figures are unreliable, and none is given as a value.", "The cut breaks 13.2 Sc–O (2.06 to 2.29 Å) and 8.8 Sr–O (2.55 to 2.59 Å) bonds per nm², besides 8.8 Sr–O (3.18 to 3.29 Å) contacts, for the two new faces together."], "on_the_method": {"known_error": "None applies, since it gives no value."}}, "run_times": {"this_property": ["The learned potential PET-OMat, first guess at the structure, which DFT may not use (16 atoms): 7 s on 4 vCPUs (Intel Xeon).", "The learned potential PET-OMat, screening and relaxations of candidate slabs, 6 runs (at most 128 atoms): from 2.1 min (1 face) to 7.5 min (14 faces) on 16 vCPUs, summing to 22 min.", "r²SCAN single point, 22 runs: from 14 s (32 atoms, 32 k-points) to 12 min (144 atoms, 30 k-points, cell with vacuum) on 16 vCPUs (AMD EPYC), summing to 53 min.", "r²SCAN single point, 6 runs (16 atoms): from 12 s (4×4×4 k-mesh) to 25 s (64 k-points) on 4 vCPUs, summing to 2.1 min.", "r²SCAN single point (192 atoms, 25 k-points, cell with vacuum): 9.1 min on 32 vCPUs (AMD EPYC).", "r²SCAN single point, 2 runs (48 atoms, cell with vacuum): 28 s (16 k-points) and 97 s (100 k-points) on 16 vCPUs (AMD EPYC).", "r²SCAN relaxation in a fixed cell, 4 runs (6 k-points, cell with vacuum): from 49 s (48 atoms, 7 steps) to 78 s (80 atoms, 8 steps) on 16 vCPUs (AMD EPYC), summing to 4.2 min.", "r²SCAN single point with band energies, 2 runs (80 atoms, 8 k-points, bands at 22 k-points, cell with vacuum): 2.0 to 2.5 min each on 16 vCPUs (AMD EPYC).", "r²SCAN single point with band energies, 2 runs (16 atoms, bands at 1 k-point): 7 s (25 k-points) and 9 s (32 k-points) on 4 vCPUs (AMD EPYC).", "HSE06 single point with band energies (16 atoms, 25 k-points, bands at 4 k-points): 15 s on 16 vCPUs (AMD EPYC).", "HSE06 single point (48 atoms, 6 k-points, cell with vacuum): 13 min on 16 vCPUs (AMD EPYC).", "Together these used 31 vCPU-hours.", "These runs were for 10 cuts of its faces together."]}}